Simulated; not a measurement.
{"formula": "AuZnAl", "space_group": "Fddd", "property": "Mössbauer parameters", "of": {"nucleus": "197Au"}, "method": {"name": "r²SCAN", "program": "dft", "known_error": "Those of linear gold(I) were 11 to 38% too small, and those of square-planar gold(III) up to 1.9 mm/s off, most of all where the measured one is near zero."}, "notes": ["Spin–orbit coupling is left out, which can move the gradients at and beside Au. In our tests it moved some heavy elements' by next to nothing, and Bi's in Bi₂Se₃ by over half.", "The line was fitted to shifts from −1.47 to +2.45 mm/s, so one outside that range may be further off."], "values": {"sites": {"Au": {"isomer_shift_mm_per_s": null, "quadrupole_splitting_mm_per_s": 1.02, "Vzz_1e21_V_per_m2": 9.12, "asymmetry": 0.6, "Vzz_axis": "at 63° to its shortest bond (to Al)"}}}, "structure": {"origin_choice": 2, "cell": {"a": 8.525, "b": 8.592, "c": 11.884}, "sites": [["Au", "16f", 0.125, 0.3667, 0.125], ["Zn", "16g", 0.125, 0.125, 0.5059], ["Al", "16g", 0.125, 0.125, 0.2532]], "relaxed_in": "r²SCAN", "starting_structure": "a calculated one from the Alexandria database"}, "ground_state": {"method": "r²SCAN", "program": "dft", "energy_above_hull_meV_per_atom": 33, "magnetic_order": "none"}, "notes_on_the_results": {"notes": ["The parameters are for atoms at rest. Velocities are for the γ ray of 77.3 keV. The splitting has the sign of eQVzz, for the ground level's tabulated quadrupole moment Q of +547 mb (Stone, IAEA, INDC(NDS)-0833, 2021).", "At Au the isomer shift comes out as +5.65 mm/s.", "At Au, a coarser mesh of k-points changes the quadrupole splitting by 0.09 mm/s.", "By Löwdin's projections in the DFT code, Au's d orbitals hold 9.63 electrons, and dxy + dx²−y² − (dxz + dyz)/2 − dz² is −0.05, with z along the axis of Vzz. These counts move charge from anions to cations, so they compare only between sites with like neighbours, and to about 0.03 electron. A positive imbalance makes Vzz more positive, but uneven p orbitals, which aren't counted, often outweigh it.", "The isomer shift is against a source in Pt, from the density at the nucleus by a straight line that is fitted to the measured shifts of 12 sites. It misses those by nearly a fifth of their range, so the shift isn't given as a value."]}, "run_times": {"this_property": ["r²SCAN single point with electric field gradients (12 atoms, 864 k-points): 61 s on 4 vCPUs (Intel Xeon).", "r²SCAN single point with electric field gradients on a coarser k-mesh as a check (12 atoms, 432 k-points): 46 s on 4 vCPUs (Intel Xeon).", "r²SCAN single point (12 atoms, 432 k-points): 13 s on 16 vCPUs (AMD EPYC).", "Together these used 11 vCPU-minutes."]}}